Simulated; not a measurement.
{"formula": "LiCu2O2", "space_group": "Pnma", "property": "Bader charges", "method": {"name": "r²SCAN+U (U = 3 eV on Cu), with Bader's analysis of the density", "program": "our DFT code", "known_error": "In our tests on over 100 crystals, our DFT code's and VASP's mean charges of an element differed by 0.01 e in the median, and by about 0.3 e at most, in perchlorates, where our DFT code's match a calculation with all the electrons."}, "notes": ["Sites are numbered by element in the order of the structure's list, and are given only where an element's atoms differ by 0.05 e or more.", "A Bader charge is not an oxidation state: in a salt it's usually smaller, and in an alloy it also counts how the atoms share the space.", "Our own script averages the atoms' charges, and gives any maximum of the density on a bond between two like atoms of a non-metal or metalloid to those atoms.", "The remaining notes are on the crystal's structure and ground state.", "In our tests on ten oxides and oxychlorides of divalent Cu, the gap in r²SCAN with a U missed measured ones by 0.4 eV on average, and was from 1.0 too narrow to 0.4 too wide.", "r²SCAN+U can choose the wrong magnetic order, or give one to a crystal that really has none."], "values": {"mean_charges_e": {"Li": 0.9, "Cu": 0.79, "O": -1.24}, "charges_of_unlike_sites_e": {"Cu1": 1.08, "Cu2": 0.49}, "mean_basin_volumes_Å3": {"Li": 3.0, "Cu": 11.6, "O": 12.0}}, "structure": {"cell": {"a": 5.669, "b": 2.841, "c": 12.443}, "sites": [["Li", "4c", 0.1293, 0.25, 0.0718], ["Cu", "4c", 0.1229, 0.25, 0.4036], ["Cu", "4c", 0.1226, 0.25, 0.7562], ["O", "4c", 0.1161, 0.25, 0.6064], ["O", "4c", 0.1351, 0.25, 0.907]], "relaxed_in": "r²SCAN+U (U = 3 eV on Cu)", "starting_structure": "a calculated one from the Materials Project"}, "ground_state": {"method": "r²SCAN+U", "program": "our DFT code", "energy_above_hull_meV_per_atom": 0, "magnetic_order": "antiferromagnetic"}, "run_times": {"this_property": ["Our DFT code, r²SCAN+U single point with Bader charges (40 atoms, 112 k-points, spin-polarised): 86 s on 16 vCPUs (AMD EPYC)."]}}